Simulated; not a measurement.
{"formula": "BaAu2Te2S6", "space_group": "P-1", "property": "relaxed structure and formation energy", "method": {"name": "r²SCAN+rVV10", "program": "our DFT code"}, "notes": ["The values with spin–orbit coupling rest on a further run, with no atom moved. All the others leave it out. In our tests on six compounds, our DFT code and VASP differed by 0.01 eV per atom on average in the coupling's effect on the formation energy.", "The hull is built from a list of measured and predicted phases of these elements, in the same method. Most of those were relaxed by a learned potential and then loosely by DFT, which in a few left the potential's cell as it was.", "In our tests the cohesive energies of 22 transition metals missed by 0.4 eV per atom on average, and a compound carries its elements' errors in proportion.", "A label such as S1 counts that element's sites, in the structure's order.", "The formation energy is relative to bcc Ba, fcc Au, trigonal Te and orthorhombic S₈.", "Our list of phases has no other structure of this formula, so none was compared.", "The gap in r²SCAN+rVV10 is typically 20 to 30% too narrow, by our tests.", "With spin–orbit coupling a gap in r²SCAN+rVV10 is usually too narrow, so it needn't be nearer the real one than the gap without."], "structure": {"cell": {"a": 7.32, "b": 7.456, "c": 8.05, "alpha": 118.72, "beta": 86.32, "gamma": 117.21}, "sites": [["Ba", "1a", 0, 0, 0], ["Au", "2i", 0.2185, 0.8726, 0.5174], ["Te", "2i", 0.3414, 0.668, 0.0339], ["S", "2i", 0.0911, 0.7912, 0.2236], ["S", "2i", 0.3607, 0.9295, 0.793], ["S", "2i", 0.3901, 0.5145, 0.2116]], "relaxed_in": "r²SCAN+rVV10", "before_relaxation": {"source": "a calculated one from the Alexandria database", "space_group": "P-1", "cell": {"a": 7.612, "b": 7.658, "c": 8.205, "alpha": 109.02, "beta": 94.6, "gamma": 118.38}, "sites": [["Ba", "1a", 0, 0, 0], ["Au", "2i", 0.2472, 0.8768, 0.4998], ["Te", "2i", 0.3533, 0.6653, 0.0399], ["S", "2i", 0.1169, 0.7543, 0.1959], ["S", "2i", 0.335, 0.9623, 0.802], ["S", "2i", 0.4059, 0.4836, 0.2019]]}}, "values": {"formation_energy_eV_per_atom": -0.395, "energy_above_hull_meV_per_atom": 141, "cohesive_energy_eV_per_atom": 3.42, "band_gap_eV": 1.98, "gap_is_direct": false, "least_direct_gap_eV": 2.12, "density_g_per_cm3": 4.84, "volume_Å3_per_atom": 30.53, "magnetic_order": "none", "formation_energy_with_spin_orbit_eV_per_atom": -0.382, "band_gap_with_spin_orbit_eV": 1.87, "least_direct_gap_with_spin_orbit_eV": 2.0, "dimensions_of_bonding": 3, "is_polar": false, "nearest_neighbours_Å": {"Au–S": 2.27, "Te–S": 2.34, "Ba–S": 3.14}, "neighbours": {"Ba": "6 S (2 at 3.14, 2 at 3.15 and 2 at 3.18 Å) [BaS₆ octahedron, angles 77 to 103°]", "Au": "2 S at 2.27 and 2.28 Å (174° apart) [1 more S at 3.33 Å]", "Te": "3 S (1 at 2.34, 1 at 2.47 and 1 at 2.52 Å) [TeS₃ trigonal pyramid]", "S1": "1 Au at 2.28 Å, 1 Te at 2.52 Å (Au–S–Te 99°) and 1 Ba at 3.15 Å", "S2": "1 Au at 2.27 Å, 1 Te at 2.47 Å (Au–S–Te 108°) and 1 Ba at 3.14 Å", "S3": "1 Te at 2.34 Å and 1 Ba at 3.18 Å"}, "shortest_distances_of_other_pairs_Å": {"Au–Au": 3.72, "Ba–Au": 3.95}, "lowest_mixture_of_other_formulas": [{"formula": "BaTeS3", "space_group": "Pnma", "share_of_atoms": 0.455, "formation_energy_eV_per_atom": -1.089, "structure_is_from": "the Materials Project"}, {"formula": "AuS", "space_group": "C2/m", "share_of_atoms": 0.273, "formation_energy_eV_per_atom": -0.089, "structure_is_from": "our own calculations"}, {"formula": "Au3Te6S4", "space_group": "P-1", "share_of_atoms": 0.197, "formation_energy_eV_per_atom": -0.086, "structure_is_by_analogy": true}, {"formula": "S", "share_of_atoms": 0.076}], "energy_above_that_mixture_meV_per_atom": 141}, "notes_on_the_results": {"notes": ["DFT reaches this structure both by itself and after a learned potential has taken the relaxation's first steps. No distortion of lower symmetry was looked for, except any that an order of spins or orbitals brings, so the crystal may be unstable against one.", "Through its 6 S, Ba shares corners with 6 Te. Through its 3 S, Te shares corners with 3 Ba. That count leaves out Au.", "No moments survive from a start with parallel spins.", "The band gap is indirect, from a point near k = (0.04, −0.53, 0.44) to the zone-boundary point k = (0, 0.5, 0). The least direct gap lies at a point near k = (0.06, −0.54, 0.34). Here k is in the reciprocal axes of the conventional cell."], "on_the_method": {"known_error": "On compounds with a large volume per atom in our tests, it missed measured formation enthalpies by 0.06 eV per atom and volumes by 1.7% on average. Its competing phases and elements may have used any of our builds. Put on one zero, their energies agreed within 0.13 meV per atom in nine of ten, but about one magnetic run in fifty ended in another state."}}, "run_times": {"relaxation_and_ground_state": ["The learned potential PET-MAD, first guess at the structure, which DFT may not use (11 atoms): 12 s on 4 vCPUs (AMD EPYC).", "Our DFT code, r²SCAN+rVV10 single point, 3 runs (11 atoms): from 8 s (3×3×3 k-mesh, spin-polarised) to 15 s (5×5×5 k-mesh) on 16 vCPUs (AMD EPYC), summing to 33 s.", "Our DFT code, r²SCAN+rVV10 single point (11 atoms, 3×3×3 k-mesh): 13 s on 4 vCPUs (AMD EPYC).", "Our DFT code, r²SCAN+rVV10 relaxation, 4 runs (11 atoms): from 7 s (3×3×3 k-mesh, 2 steps) to 19 s (3×3×3 k-mesh, 13 steps) on 16 vCPUs (AMD EPYC), summing to 52 s.", "Our DFT code, r²SCAN+rVV10 single point with band energies, 3 runs (11 atoms, 36 k-points): from 9 s (bands at 45 k-points) to 14 s (bands at 104 k-points) on 16 vCPUs (AMD EPYC), summing to 33 s.", "Our DFT code, r²SCAN+rVV10 single point with band energies (11 atoms, 36 k-points, bands at 15 k-points): 18 s on 4 vCPUs (AMD EPYC).", "Our DFT code, r²SCAN+rVV10+SOC single point with band energies, 2 runs (11 atoms, 3×3×3 k-mesh): 13 s (bands at 15 k-points) and 16 s (with a search for the band edges over many further k-points) on 16 vCPUs (AMD EPYC).", "Together these used 42 vCPU-minutes."]}}